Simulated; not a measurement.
{"formula": "C8H7ClO2S", "space_group": "P2_1/c", "property": "Bader charges", "method": {"name": "r²SCAN+rVV10, with Bader's analysis of the density", "program": "our DFT code", "known_error": "In our tests on over 100 crystals, our DFT code's and VASP's mean charges of an element differed by 0.01 e in the median, and by about 0.3 e at most, in perchlorates, where our DFT code's match a calculation with all the electrons."}, "notes": ["Sites are numbered by element in the order of the structure's list, and are given only where an element's atoms differ by 0.05 e or more.", "A Bader charge is not an oxidation state: in a salt it's usually smaller, and in an alloy it also counts how the atoms share the space.", "Our own script averages the atoms' charges, and gives any maximum of the density on a bond between two like atoms of a non-metal or metalloid to those atoms.", "The remaining notes are on the crystal's structure and ground state.", "In a crystal of molecules, the gap in r²SCAN+rVV10 was typically 35 to 45% narrower than by G₀W₀ in our tests."], "values": {"mean_charges_e": {"C": 0.18, "H": 0.17, "O": -1.24, "S": 0.13, "Cl": -0.25}, "charges_of_unlike_sites_e": {"C1": -0.01, "C2": 0.01, "C3": 1.69, "C4": -0.19, "C5": -0.12, "C6": 0.04, "C7": -0.01, "C8": 0.0, "H1": 0.09, "H2": 0.08, "H3": 0.66, "H4": 0.11, "H5": 0.11, "H6": 0.1, "H7": 0.07}, "mean_basin_volumes_Å3": {"C": 9.7, "H": 5.2, "O": 16.2, "S": 25.0, "Cl": 29.2}}, "structure": {"cell": {"a": 5.625, "b": 5.105, "c": 28.579, "beta": 101.73}, "sites": [["C", "4e", -0.0021, 0.0338, 0.3256], ["C", "4e", 0.0986, 0.6548, 0.8007], ["C", "4e", 0.1146, 0.7153, 0.4677], ["C", "4e", 0.131, 0.138, 0.3683], ["C", "4e", 0.2165, 0.5009, 0.4418], ["C", "4e", 0.3355, 0.7376, 0.8183], ["C", "4e", 0.3705, 0.0575, 0.3847], ["C", "4e", 0.4731, 0.6306, 0.8596], ["H", "4e", -0.0069, 0.7368, 0.7681], ["H", "4e", 0.1864, 0.5993, 0.1882], ["H", "4e", 0.2085, 0.5053, 0.0123], ["H", "4e", 0.3052, 0.1406, 0.9684], ["H", "4e", 0.3556, 0.5833, 0.4244], ["H", "4e", 0.3423, 0.1959, 0.6272], ["H", "4e", 0.4801, 0.1369, 0.4171], ["O", "4e", 0.1041, 0.2427, 0.5367], ["O", "4e", 0.2836, 0.649, 0.9958], ["S", "4e", 0.0265, 0.6429, 0.6014], ["Cl", "4e", 0.4594, 0.5204, 0.2877]], "relaxed_in": "r²SCAN+rVV10", "starting_structure": "a measured one from the Crystallography Open Database"}, "ground_state": {"method": "r²SCAN+rVV10", "program": "our DFT code", "energy_above_hull_meV_per_atom": 198, "magnetic_order": "none"}, "notes_on_the_results": {"notes": ["The remaining notes are on the crystal's structure and ground state.", "Its volume ends 7% smaller than in the measured structure from which it began. The calculation leaves out thermal and zero-point expansion."]}, "run_times": {"this_property": ["Our DFT code, r²SCAN+rVV10 single point with Bader charges (76 atoms, 50 k-points): 63 s on 16 vCPUs (Intel Xeon)."]}}